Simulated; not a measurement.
{"formula": "BiSbS3", "space_group": "C2/m", "property": "infrared spectrum", "method": {"name": "r²SCAN+rVV10, from the harmonic vibrations at Γ and the Born charges, with the response to a field in r²SCAN", "program": "dft", "known_error": "In our tests of r²SCAN on 200 measured infrared and Raman lines of 41 crystals, half of the frequencies were within 1.6% and nine in ten within 7%, soft ones worst, but no intensity was compared with a measurement."}, "notes": ["By symmetry, the optical modes are 10Ag + 5Bg, seen in Raman spectra alone; and 4Au + 8Bu, seen in infrared spectra alone.", "Only a few kinds of bond are examined in naming a mode's motion, so it may also stretch others.", "The lines are at their harmonic, transverse frequencies. Stability away from Γ wasn't calculated. Intensities are areas, averaged over directions and for a mole of the formula as it's written. A relative one has the largest as 100, and is null where symmetry forbids the line. Brackets give the direction of the field that is absorbed. Only the main shares of the kinetic energy are given.", "The values leave out spin–orbit coupling.", "The remaining notes are on the crystal's structure and ground state.", "Without spin–orbit coupling, a narrow gap in r²SCAN+rVV10 of a compound of Sb, Te, Hg or Tl can be too wide as well as too narrow."], "caution": "The crystal's structure or ground state is in some doubt; see the notes after the results.", "values": {"infrared_active_lines": 12, "strongest_line_cm-1": 223, "its_intensity_km_per_mol": 1058, "total_intensity_km_per_mol": 3783, "highest_polar_longitudinal_frequency_cm-1": 324, "lines": [{"frequency_cm-1": 28, "symmetry": "Bg", "relative_intensity": null, "raman_active": true, "kinetic_energy": "Sb 82%"}, {"frequency_cm-1": 38, "symmetry": "Au (∥ b)", "relative_intensity": 2, "raman_active": false, "kinetic_energy": "Sb 58%, Bi 33%"}, {"frequency_cm-1": 39, "symmetry": "Bu (⊥ b)", "relative_intensity": 13, "raman_active": false, "kinetic_energy": "Bi 43%, Sb 32%, S 25%"}, {"frequency_cm-1": 42, "symmetry": "Ag", "relative_intensity": null, "raman_active": true, "kinetic_energy": "Bi 60%, Sb 29%"}, {"frequency_cm-1": 54, "symmetry": "Bg", "relative_intensity": null, "raman_active": true, "kinetic_energy": "Bi 88%"}, {"frequency_cm-1": 64, "symmetry": "Ag", "relative_intensity": null, "raman_active": true, "kinetic_energy": "Bi 54%, Sb 38%"}, {"frequency_cm-1": 91, "symmetry": "Bu (⊥ b)", "relative_intensity": 18, "raman_active": false, "kinetic_energy": "S 64%, Sb 27%"}, {"frequency_cm-1": 102, "symmetry": "Ag", "relative_intensity": null, "raman_active": true, "kinetic_energy": "Bi 65%, Sb 22%"}, {"frequency_cm-1": 116, "symmetry": "Ag", "relative_intensity": null, "raman_active": true, "kinetic_energy": "Sb 66%, S 23%"}, {"frequency_cm-1": 119, "symmetry": "Bu (⊥ b)", "relative_intensity": 3, "raman_active": false, "kinetic_energy": "S 44%, Bi 29%, Sb 27%"}, {"frequency_cm-1": 147, "symmetry": "Ag", "relative_intensity": null, "raman_active": true, "kinetic_energy": "S 89%"}, {"frequency_cm-1": 150, "symmetry": "Au (∥ b)", "relative_intensity": 63, "raman_active": false, "kinetic_energy": "S 82%, Bi 16%"}, {"frequency_cm-1": 157, "symmetry": "Bu (⊥ b)", "relative_intensity": 39, "raman_active": false, "kinetic_energy": "S 67%, Sb 24%"}, {"frequency_cm-1": 165, "symmetry": "Bg", "relative_intensity": null, "raman_active": true, "kinetic_energy": "S 97%"}, {"frequency_cm-1": 191, "symmetry": "Au (∥ b)", "relative_intensity": 77, "raman_active": false, "kinetic_energy": "S 95%"}, {"frequency_cm-1": 194, "symmetry": "Bg", "relative_intensity": null, "raman_active": true, "kinetic_energy": "S 91%", "motion": "stretches Sb–S"}, {"frequency_cm-1": 201, "symmetry": "Ag", "relative_intensity": null, "raman_active": true, "kinetic_energy": "S 94%"}, {"frequency_cm-1": 206, "symmetry": "Bu (⊥ b)", "relative_intensity": 4, "raman_active": false, "kinetic_energy": "S 97%"}, {"frequency_cm-1": 222, "symmetry": "Au (∥ b)", "relative_intensity": 9, "raman_active": false, "kinetic_energy": "S 91%", "motion": "stretches Sb–S"}, {"frequency_cm-1": 223, "symmetry": "Bu (⊥ b)", "relative_intensity": 100, "raman_active": false, "kinetic_energy": "S 83%"}, {"frequency_cm-1": 223, "symmetry": "Ag", "relative_intensity": null, "raman_active": true, "kinetic_energy": "S 96%"}, {"frequency_cm-1": 233, "symmetry": "Bg", "relative_intensity": null, "raman_active": true, "kinetic_energy": "S 94%"}, {"frequency_cm-1": 244, "symmetry": "Ag", "relative_intensity": null, "raman_active": true, "kinetic_energy": "S 94%"}, {"frequency_cm-1": 298, "symmetry": "Bu (⊥ b)", "relative_intensity": 19, "raman_active": false, "kinetic_energy": "S 94%", "motion": "stretches Sb–S"}, {"frequency_cm-1": 303, "symmetry": "Ag", "relative_intensity": null, "raman_active": true, "kinetic_energy": "S 82%, Sb 18%", "motion": "stretches Sb–S"}, {"frequency_cm-1": 310, "symmetry": "Bu (⊥ b)", "relative_intensity": 10, "raman_active": false, "kinetic_energy": "S 82%, Sb 17%", "motion": "stretches Sb–S"}, {"frequency_cm-1": 314, "symmetry": "Ag", "relative_intensity": null, "raman_active": true, "kinetic_energy": "S 89%", "motion": "stretches Sb–S"}]}, "structure": {"cell": {"a": 17.034, "b": 3.859, "c": 7.879, "beta": 99.75}, "sites": [["Bi", "4i", 0.2234, 0, 0.2393], ["Sb", "4i", 0.4461, 0, 0.3], ["S", "4i", 0.0275, 0, 0.2209], ["S", "4i", 0.1825, 0, 0.5975], ["S", "4i", 0.3396, 0, 0.0383]], "relaxed_in": "r²SCAN+rVV10", "starting_structure": "a calculated one from the Alexandria database"}, "ground_state": {"method": "r²SCAN+rVV10", "program": "dft", "energy_above_hull_meV_per_atom": 89, "magnetic_order": "none"}, "notes_on_the_results": {"notes": ["The Born charges, as means over directions and each element's atoms, are 4.97 for Bi, 3.89 for Sb and −2.95 for S. A line's dipole needn't follow from the mean Born charges, since their principal values run from 3.85 to 6.39 for Bi, from 1.61 to 5.63 for Sb and from −5.46 to −0.51 for S.", "The remaining notes are on the crystal's structure and ground state.", "Another structure of this formula, one from the Materials Project in space group Pnma, lies 87 meV per atom below the crystal."]}, "run_times": {"this_property": ["r²SCAN+rVV10 finite-difference Γ-point phonons with their ground state, 2 runs (10 atoms): 1.9 min (96 k-points) and 7.2 min (392 k-points) on 16 vCPUs (Intel Xeon).", "r²SCAN DFPT permittivity and Born charges with their ground state (10 atoms, 96 k-points, further k-points of its own for the field's response): 42 s on 16 vCPUs (AMD EPYC).", "Together these used 2.6 vCPU-hours."]}}